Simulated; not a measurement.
{"formula": "SrLaRh2N2", "space_group": "P-4m2", "property": "Bader charges", "method": {"name": "r²SCAN, with Bader's analysis of the density", "program": "our DFT code", "known_error": "In our tests on over 100 crystals, our DFT code's and VASP's mean charges of an element differed by 0.01 e in the median, and by about 0.3 e at most, in perchlorates, where our DFT code's match a calculation with all the electrons."}, "notes": ["A Bader charge is not an oxidation state: in a salt it's usually smaller, and in an alloy it also counts how the atoms share the space.", "Our own script averages the atoms' charges, and gives any maximum of the density on a bond between two like atoms of a non-metal or metalloid to those atoms.", "Electrons between the atoms, as in an electride, count as an atom's unless the density has a maximum there."], "structure": {"cell": {"a": 3.802, "c": 7.57}, "sites": [["Sr", "1a", 0, 0, 0], ["La", "1d", 0, 0, 0.5], ["Rh", "2f", 0.5, 0.5, 0.2612], ["N", "2g", 0, 0.5, 0.2589]], "relaxed_in": "r²SCAN", "starting_structure": "a calculated one from the Open Quantum Materials Database"}, "values": {"mean_charges_e": {"Sr": 1.44, "La": 1.73, "Rh": -0.23, "N": -1.36}, "mean_basin_volumes_Å3": {"Sr": 17.9, "La": 20.0, "Rh": 23.4, "N": 12.4}}, "ground_state": {"method": "r²SCAN", "program": "our DFT code", "energy_above_hull_meV_per_atom": 0, "magnetic_order": "none"}, "run_times": {"this_property": ["Our DFT code, r²SCAN single point with Bader charges (6 atoms, 810 k-points): 23 s on 4 vCPUs (AMD EPYC)."]}}